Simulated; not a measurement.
{"formula": "C18H22MgO14", "space_group": "P-1", "property": "orbital make-up of the electronic states", "method": {"name": "r²SCAN+rVV10, with Löwdin's projections of the states", "program": "our DFT code", "known_error": "In our tests on 61 crystals, our DFT code and VASP agreed within 0.05 eV on a centre and 1 point on a share nine times in ten, but another choice of orbitals often changes a share by 10 to 60% of itself, and typically moves a centre by 0.1 eV, or by 0.3 for an early metal's d and 0.7 for a metal's p."}, "notes": ["Our DFT code projects the states on free atoms' orbitals, made orthogonal by Löwdin's method, and our own script averages over energy, so counts and shares are approximate.", "A shell's centre is the mean energy of the middle 80% of its filled states, over all its element's atoms, and its marks are the means around their 10% and 90% points. Its count includes its share of the bonds, so a formally empty shell has one too.", "What a shell has below the lowest energy that is counted, as in the 2s bands of N, O and F, is left out, so its count can be short.", "Energies are from the valence-band top, and states are counted down to −12 eV. A shell may have gaps between its marks, so its centre is a mean and needn't be a level. Weight in a distant band can pull a mark far out, and the centre too.", "The shares of the highest filled and the lowest empty state are means over any states that are degenerate with them. Those within 0.3 eV can differ, since a flatter band nearby can outweigh that state.", "The rest of the states lies in shells that aren't named, such as most elements' outer s, or in no orbital, as between the atoms. Most metals' empty p shells aren't projected on, so their neighbours' counts and shares take in part of that weight.", "The remaining notes are on the crystal's structure and ground state.", "In a crystal of molecules, the gap in r²SCAN+rVV10 was typically 35 to 45% narrower than by G₀W₀ in our tests."], "values": {"filled_shells": {"H 1s": {"electrons_per_atom": 0.5, "centre_eV": -6.45, "lower_mark_eV": -9.7, "upper_mark_eV": -3.0}, "C 2p": {"electrons_per_atom": 2.6, "centre_eV": -5.08, "lower_mark_eV": -9.4, "upper_mark_eV": -1.0}, "O 2p": {"electrons_per_atom": 4.8, "centre_eV": -4.26, "lower_mark_eV": -8.5, "upper_mark_eV": -1.4}}, "shares_within_0.3_eV_of_the_valence_band_top_percent": {"C 2p": 68, "O 2p": 29, "H 1s": 2, "the rest": 1}, "shares_within_0.3_eV_of_the_conduction_band_bottom_percent": {"C 2p": 74, "O 2p": 20, "H 1s": 1, "the rest": 5}, "shares_of_the_highest_filled_state_percent": {"C 2p": 70, "O 2p": 27, "H 1s": 2, "the rest": 1}, "shares_of_the_lowest_empty_state_percent": {"C 2p": 72, "O 2p": 21, "the rest": 7}}, "structure": {"cell": {"a": 4.832, "b": 5.507, "c": 18.069, "alpha": 92.16, "beta": 93.29, "gamma": 94.36}, "sites": [["Mg", "1a", 0, 0, 0], ["H", "2i", 0.1434, 0.271, 0.678], ["H", "2i", 0.1608, 0.4249, 0.419], ["H", "2i", 0.1359, 0.6339, 0.7463], ["H", "2i", 0.1924, 0.7734, 0.2237], ["H", "2i", 0.2152, 0.7274, 0.1023], ["H", "2i", 0.2455, 0.3811, 0.0493], ["H", "2i", 0.3815, 0.8183, 0.484], ["H", "2i", 0.4339, 0.9587, 0.1016], ["H", "2i", 0.3872, 0.4919, 0.8026], ["H", "2i", 0.4464, 0.2852, 0.989], ["H", "2i", 0.494, 0.4761, 0.3225], ["C", "2i", 0.0032, 0.1087, 0.6793], ["C", "2i", 0.0156, 0.9255, 0.6242], ["C", "2i", 0.1075, 0.6942, 0.8631], ["C", "2i", 0.1673, 0.2833, 0.3759], ["C", "2i", 0.1828, 0.9164, 0.2662], ["C", "2i", 0.2252, 0.9605, 0.5689], ["C", "2i", 0.2768, 0.6576, 0.796], ["C", "2i", 0.3563, 0.3115, 0.3211], ["C", "2i", 0.3619, 0.1281, 0.2657], ["O", "2i", 0.1101, 0.4448, 0.134], ["O", "2i", 0.1951, 0.8586, 0.9109], ["O", "2i", 0.2253, 0.7826, 0.5186], ["O", "2i", 0.2543, 0.3123, -0.0017], ["O", "2i", 0.2937, 0.855, 0.0716], ["O", "2i", 0.3883, 0.1454, 0.571], ["O", "2i", 0.4678, 0.8642, 0.7913]], "relaxed_in": "r²SCAN+rVV10", "starting_structure": "a measured one from the Crystallography Open Database"}, "ground_state": {"method": "r²SCAN+rVV10", "program": "our DFT code", "energy_above_hull_meV_per_atom": 151, "magnetic_order": "none"}, "notes_on_the_results": {"notes": ["The remaining notes are on the crystal's structure and ground state.", "Its volume ends 8% smaller than in the measured structure from which it began. The calculation leaves out thermal and zero-point expansion."]}, "run_times": {"this_property": ["Our DFT code, r²SCAN+rVV10 single point with density of states (55 atoms, 75 k-points, 360-point k-mesh for the density of states): 2.1 min on 16 vCPUs (Intel Xeon)."]}}